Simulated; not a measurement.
{"formula": "Ti2Pd3In2", "space_group": "R-3m", "property": "plasma frequency and Fermi velocity", "method": {"name": "r²SCAN", "program": "The DFT code and BoltzTraP2 26.3.1", "known_error": "In our tests on 28 metals, its plasma frequencies missed the measured ones by 13% in the median and were mostly too high, most of all in the magnets Fe and FeSn, at 1.7 and 2.6 times the measured."}, "notes": ["BoltzTraP2 interpolated the bands from 512 irreducible k-points. The sums over the Fermi surface are at 300 K, without spin–orbit coupling. The plasma frequency is Drude's, unscreened. All electrons are taken to have one mean free path λ, which isn't calculated. Correlations that make electrons heavier are left out.", "These are the figures of the magnetic order that is given, and can change much with that order."], "caution": "The crystal's structure or ground state is in some doubt; see the notes after the results.", "values": {"plasma_frequency_eV": 2.31, "rms_fermi_velocity_1e5_m_per_s": 2.93, "resistivity_times_mean_free_path_1e-16_ohm_m2": 30.0, "lowest_plasma_frequency_eV": 1.96, "highest_plasma_frequency_eV": 2.87, "resistivity_times_mean_free_path_along_best_axis_1e-16_ohm_m2": 20.4, "resistivity_times_mean_free_path_along_worst_axis_1e-16_ohm_m2": 39.4}, "structure": {"cell": {"a": 4.481, "c": 21.742}, "sites": [["Ti", "6c", 0, 0, 0.3801], ["Pd", "3a", 0, 0, 0], ["Pd", "6c", 0, 0, 0.2606], ["In", "6c", 0, 0, 0.1302]], "relaxed_in": "r²SCAN", "starting_structure": "a calculated one from the Alexandria database"}, "ground_state": {"method": "r²SCAN", "program": "dft", "energy_above_hull_meV_per_atom": 83, "magnetic_order": "antiferromagnetic", "kind_of_order_is_decided_in_this_method": false}, "notes_on_the_results": {"notes": ["The plasma frequency is 1.96 eV in the ab plane and 2.87 along c, with a root mean square of 2.31. On their own k-mesh, these sums have 0.43 states per eV and atom at the Fermi level.", "The resistivity times λ is 39.4 × 10⁻¹⁶ Ω m² in the ab plane and 20.4 along c, with a harmonic mean of 30.0.", "The remaining notes are on the crystal's structure and ground state.", "The magnetic order is undecided, since the lowest states are too close to rank with confidence. Only some starts reach its moments, and DFT often gives such a metal moments that the real one lacks, so this one's may not be real."]}, "run_times": {"this_property": ["r²SCAN single point with band energies, 5 runs (7 atoms, 864 k-points, spin-polarised): from 17 s (bands at 88 k-points) to 44 s (bands at 320 k-points) on 16 vCPUs, summing to 2.4 min.", "BoltzTraP2, band interpolation and Boltzmann transport, 3 runs (7 atoms, 10 bands): from 4 s (88 irreducible k-points) to 5 s (512 irreducible k-points) on 4 vCPUs (AMD EPYC), summing to 13 s.", "Together these used 40 vCPU-minutes."]}}